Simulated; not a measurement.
{"property": "core-level binding energies and their shifts (XPS)", "surface": "bare Si(100), with buckled dimers (p(2×2))", "species": "Si(OEt)4 (tetraethoxysilane), after a reaction on the surface. It is split into C6H15O3Si (bonded to the surface's Si) and C2H5O (bonded to the surface's Si). Within the adsorbate 1 Si–O and 1 C–H bonds opened and 1 Si–H bond formed.", "series": ["Core levels of the products of the adsorption of the compounds SiX4 on bare Si(100), with buckled dimers (p(2×2)), changing the ligands", "Core levels of the products of the adsorption of Si(OEt)4 on the bare (100) faces of group IV, changing the crystal", "Core levels of the products of the adsorption of Si(OEt)4 on Si(100), changing how the surface is ended"], "slab": "The slab was cut from the bulk crystal, with 7 atomic layers and an H-capped back. The lowest 2 layers and their H are held. Here its cell has 57 Si, 36 H, 8 C and 4 O in all, on 1.18 nm², which makes 0.85 of the added species per nm². The p(2×2) buckling stands in for the real face's closely related c(4×2).", "definition": "A binding energy is the energy that takes one electron out of that atom's core shell, with the other electrons relaxed and the nuclei held, as in the main line of an X-ray photoelectron spectrum (XPS). It counts from the clean face's vacuum level, with the substrate's own lines held where they are on the clean face, as spectra are aligned in practice. A measured spectrum counts from the sample's Fermi level, and so lies several eV lower, so it's the distances between the lines here, the substrate's included, that compare with one. A shift is this line less the other, so that a positive one is a higher binding energy. Its initial-state part is the change in the depth of the shell's Kohn–Sham level without a hole, and its final-state part is the rest, which is negative where the hole is better screened. Satellites, multiplets and vibrations are left out.", "method": "Plane-wave PAW DFT in VASP 6.6.1, in r²SCAN, HSE06 and PBEsol, all on that one structure, with a cutoff of 450 eV, real-space projectors, Gaussian smearing of 0.05 eV, a shifted 2×2 mesh, and the Coulomb kernel cut off across the vacuum. The PAW files are Si_GW, H, C and O. Each energy is the difference of two self-consistent total energies, with and without the hole (ΔSCF). The hole is spherical and has no spin, and the rest of the core is frozen. The runs have no spin. The electron leaves the slab. Our own classical correction turns the thin slab, with a hole in every cell, into a thick solid with one hole. It treats the hole as a charge in a layered dielectric (after Komsa and Pasquarello, Phys. Rev. Lett. 110, 095505, 2013), whose permittivity is the slab's own answer to a field in r²SCAN. With a hole the bands' fillings are held, with few or no empty bands, so VASP's warnings of too few bands and of their order are expected. The energy is minimised until a step gains under 3 meV, or for at most 16 steps (twice, if those still gain over 30), in PBEsol from the ground state's orbitals, and then in each other functional from the last one's. That aims at the state which grows out of the ground state, though where the hole pulls an empty level down, electrons can drift into it. HSE06 took one point of that mesh, plus r²SCAN's change from there to the whole mesh. Charges are Bader's, from critic2, and count the hole's own. They're only a rough guide to a shift, since a hole makes its atom's basin swell, and the border between two atoms of one element moves easily. So a species' gain of Bader electrons overstates what the hole draws from the slab, most of all where its atom is bonded to the surface. A bond here is a distance within about 0.4 Å of the sum of two covalent radii. For H that is 0.3 Å, so a line's fragment may be named without an H that bridges to the surface.", "scale": "The calculation gives only differences, so each functional is made to match one measured line of each element, which no shift depends on: Si 2p3/2 at 107.1 eV in SiH4 gas (our estimate from the 107.3 eV that Ozaki et al., 2016 give for Si 2p, which we take for the doublet's centre); O 1s at 539.9 eV in H2O gas (as given by Ozaki et al., 2016); C 1s at 290.84 eV in CH4 gas (as given by Wang and Chong, 2025).", "known_errors": "Our lab check was on bare and ended faces of Si, Ge, diamond and SiC, small organic molecules on Si and Ge, and bare III–V faces. r²SCAN missed 31 measured shifts between two lines of one element in one sample by 0.12 eV on average, or 25% of their mean size (HSE06 by 0.12 eV and PBEsol by 0.14 eV), and by 0.6 at most, and had the right sign in 24 of the 25 of 0.2 eV or more. It missed 6 distances between lines of unlike elements by 0.17 eV on average, or 0.06% (HSE06 by 0.16 eV and PBEsol by 0.24 eV), and by 0.3 at most. In a change of those from one species or surface to another it missed by 0.23 eV, or 25% of the changes' mean size. That met our own marks. It had no case like this one, with such a species on this sort of substrate, so these values' errors may be larger. On the molecules by which we chose the PAW files, r²SCAN's shifts differed on average from those of all-electron PySCF, whose whole core relaxes, by 0.18 eV for Si (7%; 6 molecules; 0.11 eV in the final-state part alone), 0.03 eV for O (2%; 8 molecules; 0.05 eV in the final-state part alone) and 0.05 eV for C (1%; 10 molecules; 0.03 eV in the final-state part alone). In tests on a few insulators and semiconductors, a line moved by 0.03 eV on average and 0.16 at most with the holes twice as far apart, at the same coverage (21 holes, in PBEsol); by 0.03 eV on average and 0.10 at most with a thicker slab (9 holes, in PBEsol); by 0.01 eV on average and 0.08 at most with a finer k-mesh (15 holes, in PBEsol); by 0.03 eV on average and 0.13 at most with a cutoff of 600 eV and exact projectors (9 holes, in r²SCAN). No shift of a surface species from a free molecule was checked against measurements, and such a one also has the error of the face's vacuum level. The lines are for this coverage, and include the field of the species in the other cells. In three PBEsol tests outside metals, a quarter of the coverage moved a line by 0.14 to 0.37 eV, or 14 to 27% of the species' change to the vacuum level. A line also depends on its structure: bonds 0.02 Å shorter moved one molecule's Hf 4f by 0.22 eV.", "not_calculated": "The lines of 1 further sort of atom in or beside the species.", "substrate": {"about": "Its own lines are of a hole on one atom near the clean slab's middle, which is only 4 Å under its outermost atoms, moved by their initial-state shifts to the mean of that element's atoms there.", "binding_energy_eV": {"Si 2p3/2": {"r²SCAN": 104.24, "HSE06": 104.29, "PBEsol": 104.34}}, "standard_deviation_of_those_atoms'_levels_in_r²SCAN_eV": {"Si": 0.17}, "electronic_permittivity_in_the_slab's_middle_in_r²SCAN": 12.2, "change_of_the_vacuum_level_from_the_clean_face's_in_r²SCAN_eV": -1.52}, "lines": [{"line": "Si 2p3/2", "atom": "Si1", "which_is": "Si in C6H15O3Si, bonded to H and 3 O", "atoms_like_it_with_itself": 1, "bond_lengths_ang": {"H": [1.47], "O": [1.61, 1.61, 1.73]}, "height_over_the_clean_face's_outermost_heavy_atom_ang": 2.5, "binding_energy_eV": {"r²SCAN": 108.19, "HSE06": 108.21, "PBEsol": 107.91}, "shifts": [{"from": "the substrate's own line", "eV": {"r²SCAN": 3.94, "HSE06": 3.92, "PBEsol": 3.57}, "initial-state_part_in_r²SCAN_eV": 2.05, "final-state_part_in_r²SCAN_eV": 1.89}, {"from": "free Si(OEt)4's Si bonded to 4 O", "eV": {"r²SCAN": 0.68, "HSE06": 0.66, "PBEsol": 0.55}, "initial-state_part_in_r²SCAN_eV": 2.23, "final-state_part_in_r²SCAN_eV": -1.55}], "in_r²SCAN": {"bader_charge_without_and_with_the_hole_e": [3.04, 2.91], "species'_gain_of_bader_electrons_with_the_hole": 0.24, "correction_for_the_hole's_images_already_included_eV": 3.01}}, {"line": "O 1s", "atom": "O2", "which_is": "O in C2H5O, bonded to C, and to Si of the surface", "atoms_like_it_with_itself": 1, "bond_lengths_ang": {"C": [1.42], "surface Si": [1.67]}, "height_over_the_clean_face's_outermost_heavy_atom_ang": 1.2, "binding_energy_eV": {"r²SCAN": 536.71, "HSE06": 536.63, "PBEsol": 536.73}, "shifts": [{"from": "free Si(OEt)4's O bonded to C and Si", "eV": {"r²SCAN": -0.85, "HSE06": -0.91, "PBEsol": -0.94}, "initial-state_part_in_r²SCAN_eV": 1.24, "final-state_part_in_r²SCAN_eV": -2.09}], "in_r²SCAN": {"bader_charge_without_and_with_the_hole_e": [-1.4, -0.82], "species'_gain_of_bader_electrons_with_the_hole": 0.19, "correction_for_the_hole's_images_already_included_eV": 2.74}}, {"line": "C 1s", "atom": "C3", "which_is": "C in C6H15O3Si, bonded to H, O and C, and to Si of the surface", "atoms_like_it_with_itself": 1, "bond_lengths_ang": {"H": [1.09], "O": [1.45], "C": [1.52], "surface Si": [1.95]}, "height_over_the_clean_face's_outermost_heavy_atom_ang": 1.5, "binding_energy_eV": {"r²SCAN": 291.22, "HSE06": 291.27, "PBEsol": 291.17}, "shifts": [{"from": "free Si(OEt)4's C bonded to 2 H, O and C", "eV": {"r²SCAN": -0.78, "HSE06": -0.77, "PBEsol": -0.82}, "initial-state_part_in_r²SCAN_eV": 1.64, "final-state_part_in_r²SCAN_eV": -2.42}], "in_r²SCAN": {"bader_charge_without_and_with_the_hole_e": [-0.13, -0.8], "species'_gain_of_bader_electrons_with_the_hole": 0.29, "correction_for_the_hole's_images_already_included_eV": 2.79}}, {"line": "O 1s", "atom": "O4", "which_is": "O in C6H15O3Si, bonded to C and Si, and to Si of the surface", "atoms_like_it_with_itself": 1, "bond_lengths_ang": {"C": [1.5], "Si": [1.73], "surface Si": [1.83]}, "height_over_the_clean_face's_outermost_heavy_atom_ang": 1.3, "binding_energy_eV": {"r²SCAN": 539.17, "HSE06": 539.13, "PBEsol": 539.08}, "shifts": [{"from": "free Si(OEt)4's O bonded to C and Si", "eV": {"r²SCAN": 1.61, "HSE06": 1.59, "PBEsol": 1.42}, "initial-state_part_in_r²SCAN_eV": 3.81, "final-state_part_in_r²SCAN_eV": -2.2}], "in_r²SCAN": {"bader_charge_without_and_with_the_hole_e": [-1.47, -0.9], "species'_gain_of_bader_electrons_with_the_hole": 0.18, "correction_for_the_hole's_images_already_included_eV": 2.79}}, {"line": "O 1s", "atom": "O5", "which_is": "O in C6H15O3Si, bonded to C and Si", "atoms_like_it_with_itself": 2, "bond_lengths_ang": {"C": [1.45], "Si": [1.61]}, "height_over_the_clean_face's_outermost_heavy_atom_ang": 2.4, "binding_energy_eV": {"r²SCAN": 537.84, "HSE06": 537.79, "PBEsol": 537.82}, "shifts": [{"from": "free Si(OEt)4's O bonded to C and Si", "eV": {"r²SCAN": 0.28, "HSE06": 0.25, "PBEsol": 0.16}, "initial-state_part_in_r²SCAN_eV": 2.07, "final-state_part_in_r²SCAN_eV": -1.79}], "in_r²SCAN": {"bader_charge_without_and_with_the_hole_e": [-1.4, -0.8], "species'_gain_of_bader_electrons_with_the_hole": 0.25, "correction_for_the_hole's_images_already_included_eV": 2.94}}, {"line": "C 1s", "atom": "C6", "which_is": "C in C6H15O3Si, bonded to 2 H, O and C", "atoms_like_it_with_itself": 2, "bond_lengths_ang": {"H": [1.09, 1.09], "O": [1.44], "C": [1.51]}, "height_over_the_clean_face's_outermost_heavy_atom_ang": 5.0, "doubt": "Its energy was slow to settle, probably as electrons drifted into a level that the hole pulls down. So every functional's value may include some or all of that transfer, and a measured line may be split, or lie higher. ", "binding_energy_eV": {"r²SCAN": 292.89, "HSE06": 292.91, "PBEsol": 292.76}, "shifts": [{"from": "free Si(OEt)4's C bonded to 2 H, O and C", "eV": {"r²SCAN": 0.89, "HSE06": 0.87, "PBEsol": 0.77}, "initial-state_part_in_r²SCAN_eV": 1.89, "final-state_part_in_r²SCAN_eV": -1.0}], "in_r²SCAN": {"bader_charge_without_and_with_the_hole_e": [0.56, -0.55], "species'_gain_of_bader_electrons_with_the_hole": 0.19, "range_of_the_like_atoms'_initial-state_shifts_from_this_one_eV": [0.0, 0.34], "correction_for_the_hole's_images_already_included_eV": 3.51}}, {"line": "C 1s", "atom": "C7", "which_is": "C in C6H15O3Si, bonded to 3 H and C", "atoms_like_it_with_itself": 3, "bond_lengths_ang": {"H": [1.09, 1.09, 1.09], "C": [1.5]}, "height_over_the_clean_face's_outermost_heavy_atom_ang": 2.0, "binding_energy_eV": {"r²SCAN": 290.22, "HSE06": 290.18, "PBEsol": 290.1}, "shifts": [{"from": "free Si(OEt)4's C bonded to 3 H and C", "eV": {"r²SCAN": -0.21, "HSE06": -0.26, "PBEsol": -0.35}, "initial-state_part_in_r²SCAN_eV": 1.5, "final-state_part_in_r²SCAN_eV": -1.71}], "in_r²SCAN": {"bader_charge_without_and_with_the_hole_e": [-0.03, -1.16], "species'_gain_of_bader_electrons_with_the_hole": 0.13, "range_of_the_like_atoms'_initial-state_shifts_from_this_one_eV": [-0.08, 0.16], "correction_for_the_hole's_images_already_included_eV": 2.89}}, {"line": "C 1s", "atom": "C8", "which_is": "C in C2H5O, bonded to 2 H, O and C", "atoms_like_it_with_itself": 1, "bond_lengths_ang": {"H": [1.09, 1.1], "O": [1.42], "C": [1.51]}, "height_over_the_clean_face's_outermost_heavy_atom_ang": 2.0, "binding_energy_eV": {"r²SCAN": 291.6, "HSE06": 291.61, "PBEsol": 291.48}, "shifts": [{"from": "free Si(OEt)4's C bonded to 2 H, O and C", "eV": {"r²SCAN": -0.4, "HSE06": -0.43, "PBEsol": -0.51}, "initial-state_part_in_r²SCAN_eV": 1.28, "final-state_part_in_r²SCAN_eV": -1.68}], "in_r²SCAN": {"bader_charge_without_and_with_the_hole_e": [0.55, -0.56], "species'_gain_of_bader_electrons_with_the_hole": 0.19, "correction_for_the_hole's_images_already_included_eV": 2.89}}, {"line": "Si 2p3/2", "atom": "Si9", "which_is": "surface Si bonded to 3 Si, and to C of the species", "atoms_like_it_with_itself": 1, "bond_lengths_ang": {"Si": [2.34, 2.37, 2.41], "species C": [1.95]}, "height_over_the_clean_face's_outermost_heavy_atom_ang": -0.3, "binding_energy_eV": {"r²SCAN": 104.64, "HSE06": 104.73, "PBEsol": 104.69}, "shifts": [{"from": "the substrate's own line", "eV": {"r²SCAN": 0.4, "HSE06": 0.43, "PBEsol": 0.35}, "initial-state_part_in_r²SCAN_eV": 0.22, "final-state_part_in_r²SCAN_eV": 0.18}], "in_r²SCAN": {"bader_charge_without_and_with_the_hole_e": [0.57, -0.76], "correction_for_the_hole's_images_already_included_eV": 2.54}}, {"line": "Si 2p3/2", "atom": "Si10", "which_is": "surface Si bonded to 3 Si, and to O of the species", "atoms_like_it_with_itself": 1, "bond_lengths_ang": {"Si": [2.37, 2.38, 2.43], "species O": [1.67]}, "height_over_the_clean_face's_outermost_heavy_atom_ang": -0.2, "binding_energy_eV": {"r²SCAN": 104.97, "HSE06": 105.02, "PBEsol": 104.99}, "shifts": [{"from": "the substrate's own line", "eV": {"r²SCAN": 0.72, "HSE06": 0.73, "PBEsol": 0.65}, "initial-state_part_in_r²SCAN_eV": 0.47, "final-state_part_in_r²SCAN_eV": 0.25}], "in_r²SCAN": {"bader_charge_without_and_with_the_hole_e": [0.85, -0.17], "correction_for_the_hole's_images_already_included_eV": 2.52}}, {"line": "Si 2p3/2", "atom": "Si11", "which_is": "surface Si bonded to 3 Si, and to O of the species", "atoms_like_it_with_itself": 1, "bond_lengths_ang": {"Si": [2.34, 2.35, 2.41], "species O": [1.83]}, "height_over_the_clean_face's_outermost_heavy_atom_ang": -0.4, "binding_energy_eV": {"r²SCAN": 105.6, "HSE06": 105.7, "PBEsol": 105.56}, "shifts": [{"from": "the substrate's own line", "eV": {"r²SCAN": 1.35, "HSE06": 1.41, "PBEsol": 1.22}, "initial-state_part_in_r²SCAN_eV": 1.16, "final-state_part_in_r²SCAN_eV": 0.19}], "in_r²SCAN": {"bader_charge_without_and_with_the_hole_e": [0.28, -0.53], "correction_for_the_hole's_images_already_included_eV": 2.52}}], "agreement_of_the_functionals": {"shifts_whose_sign_they_agree_on": 12, "shifts_whose_sign_they_disagree_on": 0, "their_mean_span": "0.14 eV, or 14% of the shifts' mean size"}, "clean_face's_top_atoms'_binding_energies_in_r²SCAN_eV": ["Si bonded to 3 Si, 0.0 Å deep: 103.74", "Si bonded to 4 Si, 1.5 Å deep: 104.27", "Si bonded to 3 Si, 0.7 Å deep: 104.46"], "structure": {"about": "In Å, with z along the outward normal. The atoms with lines are numbered, and the rest of the species and the slab's nearest atoms follow.", "cell_ang": [[10.872, 0.0, 0.0], [0.0, 10.872, 0.0], [0.0, 0.0, 26.0]], "atoms": ["Si1 0.00 0.00 0.00", "O2 3.28 1.17 -1.37", "C3 -2.30 1.09 -1.06", "O4 0.45 -1.15 -1.21", "O5 -1.58 0.27 -0.10", "C6 -0.60 -0.91 2.49", "C7 0.96 -3.45 -0.54", "C8 4.35 1.68 -0.58", "Si9 -1.65 0.86 -2.88", "Si10 2.71 1.87 -2.78", "Si11 0.03 -0.87 -2.98", "C -2.36 2.53 -0.59", "H -2.79 2.59 0.41", "H -2.99 3.11 -1.27", "H -1.37 2.99 -0.59", "H 0.85 1.17 -0.25", "H -3.31 0.67 -1.05", "C 1.55 -2.13 -0.92", "H 1.78 -4.15 -0.34", "H 0.35 -3.36 0.35", "H 0.36 -3.87 -1.34", "H 2.16 -1.67 -0.14", "H 2.14 -2.17 -1.84", "C 3.94 2.88 0.24", "H 3.64 3.71 -0.41", "H 3.09 2.64 0.88", "H 4.77 3.21 0.86", "H 5.20 1.93 -1.24", "H 4.67 0.86 0.07", "C -1.35 -2.21 2.37", "O 0.33 -0.74 1.39", "H -0.67 -3.06 2.40", "H -2.05 -2.31 3.20", "H -1.92 -2.25 1.44", "H -1.29 -0.07 2.51", "H 0.01 -0.88 3.40", "Si -3.39 -0.10 -4.12", "Si 1.89 0.05 -4.06", "Si -0.90 -2.77 -4.00", "Si -0.59 2.66 -3.98", "Si 4.56 2.68 -4.05", "Si 1.03 3.60 -2.50", "Si 3.76 6.23 -2.66", "Si -2.55 -3.68 -2.53", "Si -2.07 -1.44 -5.56", "Si 0.56 1.32 -5.52", "Si 4.67 7.95 -4.00", "Si 5.37 4.73 -3.31", "Si 3.27 4.03 -5.52", "Si 2.01 5.22 -3.95"]}, "run_times": ["the ground state of a slab in VASP, in PBEsol and then r²SCAN, with its answer to a field (105 atoms): 763 s on 16 vCPUs (AMD EPYC).", "the ground state of a slab in VASP, in PBEsol and then r²SCAN and then HSE06 (105 atoms): 461 s on 16 vCPUs (Intel Xeon).", "a core hole of a slab in VASP, in PBEsol and then r²SCAN, 11 runs (105 atoms): 260 to 545 s each on 16 vCPUs (AMD EPYC, Intel Xeon).", "a core hole of a slab in VASP, in PBEsol and then r²SCAN and then HSE06, 11 runs (105 atoms): 357 to 780 s each on 16 vCPUs (AMD EPYC, Intel Xeon)."]}